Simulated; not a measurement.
{"formula": "Ru2SbTe3", "space_group": "Pm", "property": "Mössbauer parameters", "of": {"nucleus": "121Sb"}, "method": {"name": "r²SCAN", "program": "dft", "known_error": "In our tests its isomer shifts missed 16 measured ones by 0.5 mm/s on average, and its quadrupole couplings missed 83 measured ones of various elements, three of them Sb's, by 10% in the median."}, "notes": ["The parameters are for atoms at rest. Velocities are for the γ ray of 37.13 keV. The coupling is eQVzz, for the ground level's tabulated quadrupole moment Q of −543 mb (Stone, IAEA, INDC(NDS)-0833, 2021).", "The isomer shift is against InSb, from the density at the nucleus by a straight line that is fitted to the measured shifts of 16 sites. In our tests that line put InSb itself at +0.47 mm/s, and not at zero. How well it ranks similar crystals hasn't been tested.", "Spin–orbit coupling is left out, which can move the gradients at and beside Sb and Te. In our tests it moved some heavy elements' by next to nothing, and Bi's in Bi₂Se₃ by over half.", "Where the asymmetry is near 1, the signs and Vzz's axis say little."], "structure": {"cell": {"a": 5.463, "b": 3.883, "c": 6.484, "beta": 90.48}, "sites": [["Ru", "1a", 0, 0, 0], ["Ru", "1b", 0.4953, 0.5, 0.503], ["Sb", "1a", 0.7837, 0, 0.3589], ["Te", "1a", 0.2031, 0, 0.6325], ["Te", "1b", 0.2832, 0.5, 0.1387], ["Te", "1b", 0.7119, 0.5, 0.8642]], "relaxed_in": "r²SCAN", "starting_structure": "a calculated one from the Open Quantum Materials Database"}, "values": {"sites": {"Sb": {"isomer_shift_mm_per_s": -0.36, "quadrupole_coupling_mm_per_s": -11.4, "Vzz_1e21_V_per_m2": 26.0, "asymmetry": 0.97, "Vzz_axis": "towards a neighbouring Te"}}}, "ground_state": {"method": "r²SCAN", "program": "dft", "energy_above_hull_meV_per_atom": 49, "magnetic_order": "none"}, "notes_on_the_results": {"notes": ["By Löwdin's projections, Sb's valence shell holds 1.68 s and 3.20 p electrons, of which the p orbital along the axis of Vzz holds 0.92 electrons, and the two across it 1.14 each on average. These counts move charge from anions to cations, so they compare only between sites with like neighbours, and to about 0.03 electron. In our tests such counts followed large changes of a gradient, but not always those of about 10%. In a few test crystals an s electron was worth about −19 mm/s of shift, and a p electron +1."]}, "run_times": {"this_property": ["r²SCAN single point with electric field gradients, 2 runs (6 atoms): 23 s (1,280 k-points) and 49 s (2,912 k-points) on 16 vCPUs (AMD EPYC).", "r²SCAN single point (6 atoms, 648 k-points): 58 s on 4 vCPUs (AMD EPYC).", "Together these used 23 vCPU-minutes."]}}